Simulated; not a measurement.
{"formula": "Rb2Si2O5", "space_group": "C2/c", "property": "refractive index and optical absorption", "method": {"name": "r²SCAN by independent particles, moved to HSE06's gap, without excitons, local fields, phonons or spin–orbit coupling", "program": "dft", "known_error": "In our tests on 54 crystals with direct gaps over 1.2 eV, it missed the refractive index measured below the gap by 3% on average, while Abbe numbers were about a quarter too high, and absorption near the edge was often only half the measured."}, "notes": ["The remaining notes are on the crystal's structure and ground state.", "The gap in r²SCAN is typically 20 to 30% too narrow, by our tests."], "caution": "The crystal's structure or ground state is in some doubt; see the notes after the results.", "values": {"refractive_index_at_long_wavelengths": 1.53, "electronic_permittivity": 2.35, "refractive_index_at_589_nm": 1.54, "birefringence_at_long_wavelengths": 0.01, "birefringence_at_589_nm": 0.01, "abbe_number": 69, "onset_of_direct_absorption_at_1_per_μm_eV": 6.12, "onset_above_band_gap_eV": 0.35, "onset_of_direct_absorption_at_10_per_μm_eV": 7.83, "direct_absorption_at_589_nm_per_μm": 0, "efficiency_of_an_ideal_solar_cell_0.5_μm_thick_by_direct_absorption_percent": 0.0}, "structure": {"cell": {"a": 10.142, "b": 8.417, "c": 14.752, "beta": 89.79}, "sites": [["Rb", "8f", 0.0799, 0.1132, 0.1038], ["Rb", "8f", 0.1512, 0.4004, 0.5727], ["Si", "8f", 0.1142, 0.2056, 0.8191], ["Si", "8f", 0.1394, 0.4122, 0.2941], ["O", "4e", 0, 0.3482, 0.25], ["O", "4e", 0, 0.8632, 0.25], ["O", "8f", 0.0814, 0.1684, 0.9211], ["O", "8f", 0.1307, 0.3943, 0.7959], ["O", "8f", 0.1683, 0.3349, 0.3888], ["O", "8f", 0.2466, 0.3767, 0.2127]], "relaxed_in": "r²SCAN", "starting_structure": "a calculated one from the Materials Project"}, "ground_state": {"method": "r²SCAN", "program": "dft", "energy_above_hull_meV_per_atom": 10, "magnetic_order": "none"}, "notes_on_the_results": {"notes": ["Every transition is moved up by 1.01 eV, which makes the least direct gap 5.78 eV, as in HSE06. That is also its band gap.", "The transition across r²SCAN's least direct gap, at Γ, is weak: its Kane energy 2|p|²/m is 0.42 eV, as a mean over polarisations. The first transition at that point whose mean Kane energy is 1 eV or more lies 1.58 eV higher.", "Direct absorption that is under 1 per μm, but can still matter in a thick piece, begins at the least direct gap of 5.78 eV.", "Some polarisation reaches 1 per μm at 5.85 eV, and at 6.79 eV all of them do, a spread of 0.94 eV. The first polarisation lies at 17° from a and the last nearly perpendicular to the ab plane, 76° apart.", "Up to 13 eV, the mean ε₂, smoothed, has peaks of 1.5 at 9.1 eV and 2.0 at 10.8 eV.", "The onsets share the error of HSE06's gap. In our tests on crystals other than halides to which it gave 4 to 6 eV, HSE06 missed 14 measured band gaps by 0.4 eV on average, nearly always too narrow, and 28 edges of absorption by as much, either way.", "The remaining notes are on the crystal's structure and ground state.", "The crystal's relaxation moved far from the starting structure.", "The crystal lies 10 meV per atom above another structure of this formula, one built by analogy with a form of Cs₂Si₂O₅, in space group P2_1/c."]}, "run_times": {"this_property": ["HSE06 single point with band energies (36 atoms, 16 k-points, bands at 3 k-points): 26 s on 32 vCPUs (AMD EPYC).", "r²SCAN single point with independent-particle optics, 2 runs (36 atoms, 30 k-points): 20 s (1 k-point for the optics, 76 empty bands) and 7.7 min (125 empty bands) on 16 vCPUs (AMD EPYC).", "Together these used 2.4 vCPU-hours."]}}